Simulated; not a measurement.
{"material": "amorphous Si₈₀Mg₁₅B₅ oxynitride with 18% N", "family": "silicate glasses and oxynitrides", "design": {"base": "Si", "second": "B", "second_percent": 5, "third": "Mg", "third_percent": 15, "fourth": null, "fourth_percent": 0, "nitrogen": 18}, "nominal_atomic_percent": {"B": 1.87, "Mg": 5.61, "N": 11.27, "O": 51.34, "Si": 29.91}, "method": "One cell of this glass, which learned potentials quenched from the melt and DFT then relaxed. One cell's values scatter about the glass's. Springs kept the hot anions from pairing. So fast a quench leaves more disorder than a real glass has, and the composition may really crystallise or unmix. VASP then calculated the cells in r²SCAN+rVV10 at one k-point, without spin. A cell counts as relaxed if no force is over 0.15 eV/Å. A learned potential proposes how the ions follow a strain or a field, and directions in which it slides are pinned. That can leave one cell's modulus a fifth too high. The moduli are Voigt's averages, an upper bound. Neighbours are counted within 1.32 times the cation's usual distance to its three nearest anions, and their means are over the cations. The mean bond length averages each kind of bond's median. The formation energy is from the elements' crystals and molecules, whose runs had their own cutoff and k-meshes, with no correction. The electrons' responses are plain r²SCAN's. The spectrum is of independent electrons on a finer mesh, with the empty bands raised by HSE06's shift. Tauc's line is fitted where α is 30,000 to 200,000 per cm, and no gap is given where it ends well below the cells' lowest transitions. The index is at 633 nm, from ε∞ in a finite field, with that spectrum's dispersion.", "check_against_measurements": {"summary": "Against measurements on dense films and bulk glasses of oxides and oxynitrides, this method's mean error, and its root-mean-square error in a change, were: density 1% low and 5% (45 cases); Young's modulus 18% low and 21% (29 cases); index 1% high and 3% (34 cases); dielectric constant κ 3% low and 37% (76 cases); Tauc gap 13% low and 23% (31 cases, and 1 with no value). Over amorphous materials of all sorts, they were 1% high and 2% for 50 bond lengths, and 1% high and 13% for 53 coordination numbers. No formation energy or thermal conductivity was compared.", "properties": {"density": {"bar": "met", "least_change_taken_as_resolved": "12%"}, "Young's modulus": {"bar": "missed, with an error in a change of 21% (23% among films), against a bar of 11% and 64% for predicting no change", "least_change_taken_as_resolved": "26%"}, "refractive index": {"bar": "missed, with an error in a change of 4.1% among films, against a bar of 3.5% and 19% for predicting no change", "least_change_taken_as_resolved": "7%"}, "dielectric constant κ": {"bar": "missed, with an error in a change of 37% (45% among films), against a bar of 15% and 90% for predicting no change", "least_change_taken_as_resolved": "45%"}, "Tauc gap": {"bar": "missed, with an error in a change of 23%, against a bar of 9% and 39% for predicting no change", "least_change_taken_as_resolved": "26%"}, "mean bond length": {"bar": "missed, with an error in a change of 2.7% among films, against a bar of 2% and 22% for predicting no change", "least_change_taken_as_resolved": "4%"}, "mean coordination number": {"bar": "missed, with an error in a change of 13% (15% among films), against a bar of 10% and 69% for predicting no change", "least_change_taken_as_resolved": "17%"}}}, "atoms_in_the_cell": {"B": 2, "Mg": 5, "N": 12, "O": 52, "Si": 31}, "density_g_per_cm3": 2.535, "youngs_modulus_gpa": 101.729, "mean_coordination": 3.947, "mean_bond_length_angstrom": 1.693, "formation_energy_ev_per_atom": -2.546, "bulk_modulus_gpa": 73.308, "shear_modulus_gpa": 40.091, "failures": [], "structure_from_the_learned_potential": {"cubic_cell_side_angstrom": 10.995, "positions_angstrom": {"B": [[5.154, 5.083, 10.381], [7.968, 8.689, 10.015]], "Mg": [[9.224, 8.934, 1.798], [8.384, 0.308, 0.386], [6.009, 7.236, 8.239], [9.661, 3.235, 3.024], [2.174, 1.048, 6.986]], "N": [[4.823, 6.148, 9.538], [6.928, 1.758, 0.552], [1.731, 10.598, 5.702], [0.135, 5.133, 6.584], [6.203, 0.807, 3.227], [6.575, 4.619, 10.504], [2.436, 4.748, 8.399], [8.621, 9.345, 8.844], [2.634, 8.871, 3.69], [10.768, 2.21, 1.606], [4.349, 6.776, 4.606], [1.191, 2.922, 7.131]], "O": [[7.733, 4.904, 5.347], [1.848, 8.052, 0.972], [3.597, 9.89, 1.398], [7.265, 6.731, 1.202], [4.892, 2.815, 2.052], [10.968, 9.807, 7.601], [4.082, 9.043, 6.222], [4.166, 4.4, 0.084], [9.14, 5.534, 10.827], [7.148, 3.491, 7.522], [6.838, 7.038, 6.57], [2.31, 3.106, 1.265], [2.539, 9.626, 9.98], [8.587, 0.816, 4.76], [10.054, 10.675, 1.211], [7.535, 7.015, 3.888], [6.145, 9.631, 7.833], [10.221, 7.263, 8.037], [4.18, 7.347, 2.042], [3.465, 4.923, 2.672], [6.571, 2.544, 5.296], [0.077, 8.665, 10.025], [8.323, 9.613, 3.323], [0.796, 3.248, 10.139], [7.924, 9.323, 0.182], [8.084, 9.671, 6.096], [2.183, 7.141, 9.428], [4.149, 0.334, 7.849], [10.132, 7.28, 1.639], [3.538, 0.435, 3.899], [0.212, 4.793, 1.271], [5.492, 0.149, 5.66], [4.121, 0.602, 10.574], [10.398, 3.17, 4.783], [7.664, 2.682, 2.97], [8.223, 2.515, 9.544], [7.462, 7.352, 9.752], [10.352, 9.769, 4.974], [2.731, 4.941, 5.655], [5.949, 5.333, 2.841], [5.524, 2.358, 9.289], [0.79, 7.856, 6.071], [2.827, 2.048, 8.868], [3.846, 6.674, 7.286], [7.777, 0.762, 7.698], [1.032, 0.062, 3.005], [8.816, 5.093, 2.42], [1.565, 0.461, 0.528], [5.206, 9.311, 3.902], [9.372, 6.933, 5.594], [5.207, 4.63, 6.179], [9.59, 2.686, 7.278]], "Si": [[9.922, 5.784, 1.269], [4.95, 10.249, 6.878], [6.797, 2.869, 10.292], [3.724, 3.799, 1.526], [10.242, 8.768, 8.629], [7.332, 1.638, 4.22], [10.644, 6.762, 6.542], [0.51, 9.499, 6.063], [8.817, 10.155, 4.694], [4.278, 1.361, 9.179], [2.148, 10.536, 4.056], [7.742, 10.128, 7.587], [7.592, 6.001, 10.768], [7.817, 6.56, 5.434], [2.922, 10.685, 0.162], [5.074, 10.921, 4.064], [3.02, 8.499, 2.034], [1.721, 4.593, 6.842], [0.32, 0.609, 1.625], [4.1, 5.772, 5.944], [1.73, 3.265, 8.843], [4.034, 8.457, 4.661], [10.638, 3.439, 6.304], [8.192, 2.323, 7.94], [3.319, 6.165, 8.803], [6.655, 3.947, 6.062], [0.75, 3.304, 0.818], [6.31, 2.042, 2.047], [4.512, 6.098, 3.029], [7.424, 6.011, 2.649], [1.634, 8.325, 10.369]]}}, "structure_relaxed_by_dft": {"cubic_cell_side_angstrom": 10.968, "positions_angstrom": {"B": [[5.143, 5.07, 10.354], [7.939, 8.677, 9.994]], "Mg": [[9.196, 8.909, 1.797], [8.354, 0.296, 0.439], [5.978, 7.231, 8.214], [9.626, 3.234, 3.008], [2.173, 1.053, 6.978]], "N": [[4.804, 6.149, 9.532], [6.908, 1.745, 0.552], [1.748, 10.576, 5.693], [0.13, 5.122, 6.57], [6.204, 0.798, 3.222], [6.562, 4.609, 10.467], [2.44, 4.724, 8.382], [8.597, 9.336, 8.826], [2.622, 8.847, 3.68], [10.724, 2.202, 1.605], [4.341, 6.751, 4.589], [1.184, 2.913, 7.109]], "O": [[7.724, 4.895, 5.323], [1.843, 8.029, 0.967], [3.587, 9.863, 1.394], [7.239, 6.719, 1.186], [4.867, 2.794, 2.058], [10.957, 9.795, 7.596], [4.067, 9.013, 6.212], [4.156, 4.371, 0.076], [9.128, 5.547, 10.787], [7.146, 3.513, 7.517], [6.805, 7.025, 6.544], [2.296, 3.076, 1.244], [2.536, 9.598, 9.942], [8.59, 0.82, 4.75], [10.028, 10.63, 1.222], [7.51, 7.003, 3.865], [6.124, 9.599, 7.831], [10.183, 7.252, 8.018], [4.176, 7.326, 2.022], [3.447, 4.905, 2.654], [6.568, 2.532, 5.296], [0.062, 8.647, 10.016], [8.303, 9.588, 3.324], [0.763, 3.218, 10.105], [7.905, 9.297, 0.195], [8.069, 9.654, 6.09], [2.15, 7.117, 9.394], [4.136, 0.336, 7.833], [10.118, 7.268, 1.655], [3.541, 0.435, 3.874], [0.226, 4.79, 1.249], [5.488, 0.145, 5.653], [4.113, 0.605, 10.556], [10.373, 3.166, 4.758], [7.647, 2.684, 2.961], [8.226, 2.526, 9.53], [7.43, 7.343, 9.713], [10.344, 9.738, 4.973], [2.723, 4.915, 5.632], [5.936, 5.306, 2.822], [5.52, 2.356, 9.258], [0.812, 7.833, 6.071], [2.81, 2.033, 8.853], [3.833, 6.65, 7.27], [7.724, 0.774, 7.684], [1.035, 0.076, 3.001], [8.797, 5.078, 2.399], [1.548, 0.456, 0.515], [5.203, 9.276, 3.895], [9.35, 6.932, 5.571], [5.194, 4.607, 6.156], [9.567, 2.658, 7.244]], "Si": [[9.91, 5.777, 1.259], [4.935, 10.218, 6.866], [6.792, 2.863, 10.276], [3.705, 3.775, 1.515], [10.211, 8.759, 8.613], [7.325, 1.632, 4.211], [10.62, 6.752, 6.525], [0.535, 9.477, 6.061], [8.811, 10.131, 4.693], [4.271, 1.364, 9.162], [2.148, 10.518, 4.046], [7.718, 10.112, 7.579], [7.572, 5.994, 10.721], [7.796, 6.554, 5.411], [2.91, 10.656, 0.159], [5.073, 10.889, 4.055], [3.011, 8.473, 2.031], [1.718, 4.581, 6.826], [0.312, 0.606, 1.624], [4.089, 5.754, 5.926], [1.715, 3.253, 8.823], [4.02, 8.429, 4.649], [10.608, 3.433, 6.281], [8.174, 2.325, 7.931], [3.305, 6.148, 8.791], [6.649, 3.941, 6.05], [0.735, 3.287, 0.81], [6.294, 2.035, 2.045], [4.499, 6.076, 3.012], [7.405, 5.995, 2.629], [1.619, 8.303, 10.34]]}}, "run_times": ["melt and quench on the learned potential PET-MAD-S 1.6 (with VASP's single points, to correct its pressure), 6 runs (99 to 104 atoms): 6,287 to 7,248 s each on 4 vCPUs (AMD EPYC).", "r²SCAN+rVV10 relaxation in VASP, 6 runs (99 to 104 atoms): 215 to 470 s each on 16 vCPUs (AMD EPYC, Intel Xeon).", "r²SCAN response to a field in VASP, 4 runs (99 to 104 atoms): 631 to 1,389 s each on 16 vCPUs (AMD EPYC, Intel Xeon).", "r²SCAN+rVV10 force constants in VASP, 4 runs (99 to 104 atoms): 561 to 647 s each on 16 vCPUs (AMD EPYC, Intel Xeon).", "r²SCAN+rVV10 elastic constants in VASP, 6 runs (99 to 104 atoms): 781 to 993 s each on 16 vCPUs (AMD EPYC).", "HSE06 levels in VASP, 4 runs (99 to 104 atoms): 117 to 209 s each on 16 vCPUs (AMD EPYC, Intel Xeon).", "r²SCAN optical spectrum in VASP, 4 runs (99 to 104 atoms): 510 to 813 s each on 16 vCPUs (AMD EPYC, Intel Xeon).", "r²SCAN response to a field in VASP (again, by damped steps, as the Born charges had missed their sum rule) (99 atoms): 3,323 s on 16 vCPUs (AMD EPYC)."]}